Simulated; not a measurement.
{"formula": "Ti4ZnC3", "space_group": "P6_3/mmc", "property": "electric field gradients and quadrupole couplings", "method": {"name": "r²SCAN", "program": "dft", "known_error": "In our tests on 74 crystals, 83 quadrupole couplings of various elements lay typically 10% from the measured ones, and within 25% four times in five, though small ones can be far off."}, "notes": ["The gradients are for atoms at rest. Vzz is the tensor's principal value of largest size. A coupling is the size of eQVzz/h, for the isotope's tabulated quadrupole moment Q (Stone, IAEA, INDC(NDS)-0833, 2021). A site's number counts its element's sites in the structure's order."], "structure": {"cell": {"a": 3.069, "c": 23.466}, "sites": [["Ti", "4e", 0, 0, 0.154], ["Ti", "4f", "1/3", "2/3", 0.0513], ["Zn", "2c", "1/3", "2/3", 0.25], ["C", "2a", 0, 0, 0], ["C", "4f", "1/3", "2/3", 0.6088]], "relaxed_in": "r²SCAN", "starting_structure": "a calculated one from the Open Quantum Materials Database"}, "values": {"sites": {"Ti1": {"Vzz_1e21_V_per_m2": 3.57, "asymmetry": 0.0, "isotope": "49Ti", "quadrupole_coupling_size_MHz": 21.3, "highest_NQR_line_MHz": 4.57}, "Ti2": {"Vzz_1e21_V_per_m2": -0.18, "asymmetry": 0.0, "isotope": "49Ti", "quadrupole_coupling_size_MHz": 1.06, "highest_NQR_line_MHz": 0.227}, "Zn": {"Vzz_1e21_V_per_m2": -10.2, "asymmetry": 0.0, "Vzz_axis": "along c", "isotope": "67Zn", "quadrupole_coupling_size_MHz": 30.2, "highest_NQR_line_MHz": 9.05}, "C1": {"Vzz_1e21_V_per_m2": 0.43, "asymmetry": 0.0}, "C2": {"Vzz_1e21_V_per_m2": 0.4, "asymmetry": 0.0}}}, "ground_state": {"method": "r²SCAN", "program": "dft", "energy_above_hull_meV_per_atom": 28, "magnetic_order": "none"}, "notes_on_the_results": {"notes": ["At Ti1, Ti2, C1 and C2, a coarser mesh of k-points may change the gradient by up to a quarter, or by 0.04 × 10²¹ V/m² where it is small."]}, "run_times": {"this_property": ["r²SCAN single point with electric field gradients (16 atoms, 1,323 k-points): 9 s on 16 vCPUs (AMD EPYC).", "r²SCAN single point with electric field gradients (16 atoms, 768 k-points): 20 s on 4 vCPUs (AMD EPYC).", "Together these used 3.7 vCPU-minutes."]}}